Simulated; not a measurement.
{"molecule": "GeOI2", "what": "The cross section and rate for the ionisation of diiodooxogermanium by electrons, with its polarisability, in the gas", "formula": "GeI2O", "about": "Each species is calculated as one molecule in vacuum, in its lowest form found. Molecules are chosen to fill series, and some have never been made.", "series": ["The ions of MOI2, in the gas", "The ions of Ge(O)X2, in the gas", "The ions of GeOIₙ, in the gas"], "method": {"structure": "The lowest form found of the neutral, a singlet, from starts that the learned potential OrbMol-v2 proposed. It was relaxed in ωB97X-D3(BJ), in PySCF.", "cross_section": "The binary-encounter-Bethe (BEB) model of Kim and Rudd (Phys. Rev. A 50, 3954), a formula with no fitted constant, on the binding and kinetic energies of Hartree–Fock orbitals from PySCF 2.15.1. Those are in def2-TZVP. The level with the largest share (79%) of the orbital that ωB97X-D3(BJ)'s ion lacks is moved to ωB97M-V's vertical ionisation energy, as is any that lies above that, and the others keep Hartree–Fock's energies, which are often too deep. The rates depend strongly on those levels, so they're rougher than the peak. It's the total over all the ions that a collision gives, but leaves out excitation followed by autoionisation. Orbitals of like energies are listed together. Atoms beyond Ne have that basis uncontracted, and SBKJC core potentials, after Huo and Kim (Chem. Phys. Lett. 319, 576). Ionisation from those cores is left out.", "on_G₀W₀'s_levels": "The same sum, on ωB97X-D3(BJ)'s orbitals in that basis, with their binding energies from PySCF's G₀W₀ (density-fitted, by analytic continuation), and with no level moved. Each estimates a band of the photoelectron spectrum, without spin–orbit coupling, though beyond about 20 eV a real band often breaks up into satellites. Levels that DFT puts deeper than 40 eV only keep DFT's energies, and are marked so. A level's make-up is Löwdin's, in the free atoms' orbitals.", "dipole_and_polarisability": "ωB97M-V without its VV10 term, in PySCF, with all electrons in x2c-TZVPPall and diffuse functions. The polarisability is the electronic part alone, from the dipole in small static fields."}, "checks_against_measurements": ["On 13 measured peak cross sections of main-group molecules (etchants, CO2 and halides of Si, Ga, Ge and Sn), BEB on Hartree–Fock's levels is off by a mean of 1.54 Å² (20.6%), and it misses the limits that were set beforehand (20% in values, 50% in their differences, and 85% of those with the right sign). Its mean signed error is -9.8%, and its largest is 3.71 Å². Its differences between related molecules are 38% off, and 10 of the 11 that are clearly not zero have the right sign. On those 13, BEB on G₀W₀'s levels is off by 22.7%, and misses the limits too. On 7 more (alcohols, oxides of nitrogen and C2H2), which are too few to judge, the two are off by 12.5% and 20.6%, or 16.1% and 19.5% with a rough value for SiMe4.", "The rates, and the cross sections away from the peak, aren't checked.", "On 240 measured photoelectron bands up to 20 eV, of 50 small closed-shell molecules with no metal (matched in order), G₀W₀ is off by a mean of 0.24 eV (1.6%) and at most 1.0 eV, which passes the limit of 3% that was set beforehand. On 58 measured first bands of closed shells, many with heavy atoms, G₀W₀ is off by a mean of 0.15 eV (1.3%) and at most 0.5 eV, which passes the limit of 3% that was set beforehand. Radicals' aren't checked.", "On 16 measured polarisabilities (of hydrides, halides, three metallocenes and OsO4), ωB97M-V is off by a mean of 0.31 Å³ (3.6%), which passes the limit of 6% that was set beforehand, as do its trends. It had no case like this one, so this counts as unchecked."], "vertical_ionisation_energy_eV": {"ωB97M-V": 9.87, "PBE0-D3(BJ)": 9.74, "r²SCAN-D4": 9.64, "B2GP-PLYP-D3(BJ)": 10.04, "CCSD(T)": 10.02}, "Hartree–Fock_orbitals_[binding_eV,kinetic_eV,electrons]": [[10.9, 14.7, 2], [11.2, 13.2, 2], [11.4, 28.0, 2], [11.5, 17.1, 2], [11.6, 39.9, 2, "moved to the ionisation energy"], [12.8, 33.8, 2], [13.6, 37.8, 2], [14.0, 29.6, 2], [17.9, 22.3, 2], [25.3, 10.5, 2], [26.1, 10.2, 2], [33.6, 71.4, 2], [558.7, 794.7, 2]], "BEB_cross_section_Å²": {"10 eV": 0.0148, "12 eV": 0.68, "15 eV": 2.93, "20 eV": 6.38, "30 eV": 10.5, "50 eV": 13.4, "70 eV": 13.6, "100 eV": 12.8, "200 eV": 9.67, "500 eV": 5.47, "1000 eV": 3.26}, "its_peak": {"eV": 64, "Å²": 13.6}, "BEB_rate_coefficient_for_Maxwellian_electrons_m³_per_s": {"kT = 2 eV": {"value": 4.2e-16, "with_the_methods'_highest_and_lowest_ionisation_energies": [4.1e-16, 4.4e-16]}, "kT = 3 eV": {"value": 3.6e-15, "with_the_methods'_highest_and_lowest_ionisation_energies": [3.5e-15, 3.6e-15]}, "kT = 5 eV": {"value": 2.2e-14, "with_the_methods'_highest_and_lowest_ionisation_energies": [2.2e-14, 2.3e-14]}, "kT = 10 eV": {"value": 1.1e-13, "with_the_methods'_highest_and_lowest_ionisation_energies": [1.1e-13, 1.1e-13]}}, "on_G₀W₀'s_levels": {"G₀W₀_levels_[binding_eV,kinetic_eV,electrons,make-up]": [[10.2, 37.1, 2, "53% I 5p, 46% O 2p"], [10.5, 27.1, 2, "72% I 5p, 27% O 2p"], [10.5, 37.3, 2, "52% O 2p, 46% I 5p"], [10.8, 13.4, 2, "99% I 5p"], [11.0, 20.1, 2, "86% I 5p"], [11.9, 25.0, 2, "43% I 5p, 29% O 2p"], [12.5, 39.4, 2, "49% O 2p, 31% I 5p"], [12.9, 20.8, 2, "51% I 5p, 24% Ge 4p"], [16.5, 21.2, 2, "32% Ge 4s, 30% I 5p"], [22.1, 10.7, 2, "87% I 5s"], [22.7, 11.3, 2, "76% I 5s"], [28.0, 70.5, 2, "75% O 2s"], [522.4, 793.9, 2, "100% O 1s", "DFT's"]], "BEB_cross_section_Å²": {"12 eV": 0.903, "15 eV": 3.48, "20 eV": 7.16, "30 eV": 11.7, "50 eV": 14.6, "70 eV": 14.8, "100 eV": 13.9, "200 eV": 10.4, "500 eV": 5.88, "1000 eV": 3.5}, "its_peak": {"eV": 62, "Å²": 14.9}, "BEB_rate_coefficient_for_Maxwellian_electrons_m³_per_s": {"kT = 2 eV": 5.1e-16, "kT = 3 eV": 4.2e-15, "kT = 5 eV": 2.6e-14, "kT = 10 eV": 1.2e-13}, "agreement": "Its first level, at 10.24 eV, is 3% above ωB97M-V's vertical ionisation energy without its spin–orbit shift. Its peak is 9% above that on Hartree–Fock's levels, and its rate at kT = 3 eV is 17% above theirs."}, "in_ωB97M-V": {"dipole_moment_D": 3.75, "mean_polarisability_Å³": 15.5}, "atoms_in_ωB97X-D3(BJ)_Å": "Ge 0.000 0.000 0.000; O -0.344 -0.119 -1.584; I 1.713 1.460 0.959; I -1.114 -1.260 1.777", "run_times": ["ωB97X-D3(BJ) relaxations of a neutral species, with its vibrations, and its single points in four functionals and with spin–orbit coupling, and its ions at that structure, its Hartree–Fock orbitals and its dipole in small fields, in PySCF (4 atoms): 470 s on 8 vCPUs (AMD EPYC).", "ωB97X-D3(BJ) single points of a neutral and its cation, with the neutral's Hartree–Fock orbitals and G0W0 levels, in PySCF (4 atoms): 100 s on 4 vCPUs (Intel Xeon)."]}